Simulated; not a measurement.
{"formula": "Hg2SiF5", "space_group": "Cm", "property": "orbital make-up of the electronic states", "method": {"name": "r²SCAN+rVV10, with Löwdin's projections of the states", "program": "our DFT code", "known_error": "In our tests on 61 crystals, our DFT code and VASP agreed within 0.05 eV on a centre and 1 point on a share nine times in ten, but another choice of orbitals often changes a share by 10 to 60% of itself, and typically moves a centre by 0.1 eV, or by 0.3 for an early metal's d and 0.7 for a metal's p."}, "notes": ["Our DFT code projects the states on free atoms' orbitals, made orthogonal by Löwdin's method, and our own script averages over energy, so counts and shares are approximate.", "A shell's centre is the mean energy of the middle 80% of its filled states, over all its element's atoms, and its marks are the means around their 10% and 90% points. Its count includes its share of the bonds, so a formally empty shell has one too.", "What a shell has below the lowest energy that is counted, as in the 2s bands of N, O and F, is left out, so its count can be short.", "Energies are from the Fermi level, and states are counted down to −12 eV, or −17 for Hg 5d. A shell may have gaps between its marks, so its centre is a mean and needn't be a level. Weight in a distant band can pull a mark far out, and the centre too.", "Densities of states are of both spins, and are converged to about 5%, except beside narrow peaks and in dips. Those at the Fermi level are averaged over about 0.1 eV, so beside a steep edge they take in its tail.", "These states are calculated without spin–orbit coupling, which would split Hg 5d."], "caution": "Some of these results are doubtful; see the notes after them.", "values": {"filled_shells": {"Hg 5d": {"electrons_per_atom": 10.0, "centre_eV": -6.17, "lower_mark_eV": -7.6, "upper_mark_eV": -5.1}, "Si 3p": {"electrons_per_atom": 0.7, "centre_eV": -7.32, "lower_mark_eV": -7.8, "upper_mark_eV": -5.6}, "F 2p": {"electrons_per_atom": 5.7, "centre_eV": -5.75, "lower_mark_eV": -8.0, "upper_mark_eV": -4.0}}, "states_at_the_fermi_level_per_eV_per_atom": 0.047, "mean_states_per_eV_per_atom_in_ranges_from_the_fermi_level": {"−1.5 to 0 eV": 0.055, "−0.3 to 0 eV": 0.048, "0 to 0.3 eV": 0.046, "0 to 1.5 eV": 0.046}, "shares_at_the_fermi_level_percent": {"F 2p": 5, "Hg 5d": 4, "Si 3p": 1, "the rest": 90}, "states_at_the_fermi_level_per_eV_per_atom_of_its_element": {"Hg 5d": 0.007, "Si 3p": 0.003, "F 2p": 0.004}}, "structure": {"cell": {"a": 5.098, "b": 10.273, "c": 5.516, "beta": 106.15}, "sites": [["Hg", "4b", 0, 0.2133, 0], ["Si", "2a", 0.4435, 0, 0.5511], ["F", "2a", 0.1909, 0, 0.6734], ["F", "2a", 0.2242, 0, 0.2591], ["F", "2a", 0.6673, 0, 0.8403], ["F", "4b", 0.0652, 0.3622, 0.4916]], "relaxed_in": "r²SCAN+rVV10", "starting_structure": "a calculated one from the Alexandria database"}, "ground_state": {"method": "r²SCAN+rVV10", "program": "our DFT code", "energy_above_hull_meV_per_atom": 44, "magnetic_order": "none"}, "notes_on_the_results": {"notes": ["Within 1.5 eV of the Fermi level the density of states, per eV and atom and averaged over about 0.1 eV, is highest (0.07) at the lower end of that range. Within 1.5 eV of the Fermi level it is lowest (0.044) at +0.90 eV.", "The rest of the states lies in shells that aren't named, such as most elements' outer s, or in no orbital, as between the atoms. At the Fermi level it is so large that the named shells are a poor description. Most metals' empty p shells aren't projected on, so their neighbours' counts and shares take in part of that weight."]}, "run_times": {"this_property": ["Our DFT code, r²SCAN+rVV10 single point with density of states (8 atoms, 448 k-points, 2,925-point k-mesh for the density of states): 74 s on 16 vCPUs (Intel Xeon)."]}}